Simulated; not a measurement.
{"formula": "RhCuAuZn", "space_group": "Pmmm", "property": "plasma frequency and Fermi velocity", "method": {"name": "r²SCAN", "program": "The DFT code and BoltzTraP2 26.3.1", "known_error": "In our tests on 28 metals, its plasma frequencies missed the measured ones by 13% in the median and were mostly too high, most of all in the magnets Fe and FeSn, at 1.7 and 2.6 times the measured."}, "notes": ["BoltzTraP2 interpolated the bands from 588 irreducible k-points. The sums over the Fermi surface are at 300 K, without spin–orbit coupling. The plasma frequency is Drude's, unscreened. All electrons are taken to have one mean free path λ, which isn't calculated. Correlations that make electrons heavier are left out."], "structure": {"cell": {"a": 3.489, "b": 3.906, "c": 4.095}, "sites": [["Rh", "1a", 0, 0, 0], ["Cu", "1d", 0.5, 0, 0.5], ["Au", "1g", 0, 0.5, 0.5], ["Zn", "1f", 0.5, 0.5, 0]], "relaxed_in": "r²SCAN", "starting_structure": "a calculated one from the Alexandria database"}, "values": {"plasma_frequency_eV": 5.27, "rms_fermi_velocity_1e5_m_per_s": 5.1, "resistivity_times_mean_free_path_1e-16_ohm_m2": 10.5, "lowest_plasma_frequency_eV": 4.92, "highest_plasma_frequency_eV": 5.59, "resistivity_times_mean_free_path_along_best_axis_1e-16_ohm_m2": 10.3, "resistivity_times_mean_free_path_along_worst_axis_1e-16_ohm_m2": 10.9}, "ground_state": {"method": "r²SCAN", "program": "dft", "energy_above_hull_meV_per_atom": 37, "magnetic_order": "none"}, "notes_on_the_results": {"notes": ["The plasma frequency is 5.59 eV along b, 5.29 along c and 4.92 along a, with a root mean square of 5.27. On their own k-mesh, these sums have 0.57 states per eV and atom at the Fermi level.", "The resistivity times λ is 10.3 × 10⁻¹⁶ Ω m² along b, 10.3 along c and 10.9 along a, with a harmonic mean of 10.5."]}, "run_times": {"this_property": ["r²SCAN single point with band energies, 3 runs (4 atoms, 784 k-points): from 11 s (bands at 220 k-points) to 15 s (bands at 320 k-points) on 4 vCPUs (AMD EPYC), summing to 41 s.", "BoltzTraP2, band interpolation and Boltzmann transport, 2 runs (4 atoms, 5 bands): 12 s (220 irreducible k-points) and 13 s (588 irreducible k-points) on 4 vCPUs (AMD EPYC).", "Together these used 4.4 vCPU-minutes."]}}